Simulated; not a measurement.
{"formula": "Y6Ge3TeSe2", "space_group": "C2/m", "property": "relaxed structure and formation energy", "method": {"name": "r²SCAN+rVV10", "program": "dft"}, "notes": ["A learned potential took the relaxation's first steps, and DFT finished it. No distortion of lower symmetry was looked for, except any that an order of spins or orbitals brings, so the crystal may be unstable against one.", "The values with spin–orbit coupling rest on a further run, with no atom moved. All the others leave it out.", "The hull is built from a list of measured and predicted phases of these elements, in the same method. Most of those were relaxed by a learned potential and then loosely by DFT, which in a few left the potential's cell as it was.", "In our tests the cohesive energies of 22 transition metals missed by 0.4 eV per atom on average, and a compound carries its elements' errors in proportion.", "The states at the Fermi level are averaged over about 0.1 eV.", "A label such as Y1 counts that element's sites, in the structure's order.", "The formation energy is relative to hcp Y (ferromagnetic in r²SCAN+rVV10, unlike the real metal; the moments lower that metal by about 40 meV per Y atom), diamond Ge, trigonal Te and trigonal Se.", "Our list of phases has no other structure of this formula, so none was compared."], "structure": {"cell": {"a": 18.239, "b": 4.152, "c": 8.392, "beta": 103.92}, "sites": [["Y", "4i", 0.1638, 0, 0.0918], ["Y", "4i", 0.1743, 0, 0.5774], ["Y", "4i", 0.4975, 0, 0.7686], ["Ge", "2a", 0, 0, 0], ["Ge", "4i", 0.3345, 0, 0.6681], ["Te", "2c", 0, 0, 0.5], ["Se", "4i", 0.3323, 0, 0.1651]], "relaxed_in": "r²SCAN+rVV10", "before_relaxation": {"source": "a calculated one from the Alexandria database", "space_group": "C2/m", "cell": {"a": 18.313, "b": 4.179, "c": 8.426, "beta": 103.97}, "sites": [["Y", "4i", 0.1642, 0, 0.0913], ["Y", "4i", 0.1742, 0, 0.5779], ["Y", "4i", 0.4981, 0, 0.7684], ["Ge", "2a", 0, 0, 0], ["Ge", "4i", 0.3348, 0, 0.6682], ["Te", "2c", 0, 0, 0.5], ["Se", "4i", 0.3323, 0, 0.1653]]}}, "values": {"formation_energy_eV_per_atom": -1.561, "energy_above_hull_meV_per_atom": 24, "cohesive_energy_eV_per_atom": 5.41, "band_gap_eV": 0.0, "states_at_fermi_level_per_eV_per_atom": 0.12, "unenhanced_sommerfeld_coefficient_mJ_per_K2_per_mol_of_atoms": 0.29, "density_g_per_cm3": 5.58, "volume_Å3_per_atom": 25.7, "magnetic_order": "none", "formation_energy_with_spin_orbit_eV_per_atom": -1.56, "band_gap_with_spin_orbit_eV": 0.0, "states_at_fermi_level_with_spin_orbit_per_eV_per_atom": 0.13, "dimensions_of_bonding": 3, "is_polar": false, "nearest_neighbours_Å": {"Y–Ge": 2.84, "Y–Se": 2.99, "Y–Te": 3.07}, "neighbours": {"Y1": "3 Ge (2 at 2.89 and 1 at 2.90 Å) and 3 Se (1 at 2.99 and 2 at 3.01 Å)", "Y2": "3 Ge (1 at 2.84 and 2 at 2.90 Å), 2 Se at 3.02 Å and 1 Te at 3.09 Å", "Y3": "3 Ge (2 at 2.84 and 1 at 2.89 Å), 1 Se at 3.02 Å and 2 Te at 3.07 Å", "Ge1": "6 Y (4 at 2.84 and 2 at 2.90 Å) [octahedron, angles 86 to 94°]", "Ge2": "6 Y (1 at 2.84, 3 at 2.89 and 2 at 2.90 Å) [octahedron, angles 86 to 95°]", "Te": "6 Y (4 at 3.07 and 2 at 3.09 Å) [TeY₆ octahedron, angles 85 to 95°]", "Se": "6 Y (1 at 2.99, 2 at 3.01 and 3 at 3.02 Å) [SeY₆ octahedron, angles 86 to 95°]"}, "shortest_distances_of_other_pairs_Å": {"Y–Y": 3.86}, "lowest_mixture_of_other_formulas": [{"formula": "Y2GeSe", "space_group": "I4_1/amd", "share_of_atoms": 0.667, "formation_energy_eV_per_atom": -1.663, "structure_is_by_analogy": true}, {"formula": "Y2GeTe", "space_group": "R-3m", "share_of_atoms": 0.333, "formation_energy_eV_per_atom": -1.43, "structure_is_from": "Alexandria"}], "energy_above_that_mixture_meV_per_atom": 24}, "notes_on_the_results": {"notes": ["Through its 3 Se, Y1 shares edges with 3 Y, and corners with 9 Y (Y–Se–Y 86 to 179°). Through its 1 Te and 2 Se, Y2 shares edges with 3 Y, and corners with 9 Y (Y–Se/Te–Y 86 to 180°). Through its 2 Te and 1 Se, Y3 shares edges with 3 Y, and corners with 9 Y (Y–Se/Te–Y 85 to 180°). That count leaves out Ge.", "No lower state came from starting with parallel spins."], "on_the_method": {"known_error": "On compounds with a large volume per atom in our tests, it missed measured formation enthalpies by 0.06 eV per atom and volumes by 1.7% on average. Its competing phases and elements may have used any of our builds. Put on one zero, their energies agreed within 0.13 meV per atom in nine of ten, but about one magnetic run in fifty ended in another state."}}, "run_times": {"relaxation_and_ground_state": ["The learned potential PET-MAD, first guess at the structure, which DFT may not use (12 atoms): 15 s on 4 vCPUs (AMD EPYC).", "r²SCAN+rVV10 single point (12 atoms, 36 k-points, spin-polarised): 22 s on 4 vCPUs (AMD EPYC).", "r²SCAN+rVV10 single point, 4 runs (12 atoms): from 9 s (120 k-points, light settings) to 13 s (288 k-points) on 16 vCPUs (AMD EPYC), summing to 43 s.", "r²SCAN+rVV10 relaxation (12 atoms, 135 k-points, 5 steps): 17 s on 16 vCPUs (AMD EPYC).", "r²SCAN+rVV10 single point with band energies (12 atoms, 160 k-points, bands at 225 k-points): 19 s on 16 vCPUs (AMD EPYC).", "r²SCAN+rVV10 single point with density of states (12 atoms, 80 k-points, 640-point k-mesh for the density of states): 20 s on 16 vCPUs (AMD EPYC).", "r²SCAN+rVV10+SOC single point with density of states (12 atoms, 80 k-points, 640-point k-mesh for the density of states): 57 s on 16 vCPUs (AMD EPYC).", "Together these used 44 vCPU-minutes."]}}